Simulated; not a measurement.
{"formula": "In5Te", "space_group": "Cm", "property": "relaxed structure and formation energy", "method": {"name": "r²SCAN", "program": "dft", "known_error": "On alloys and other crystals with few anions or none in our tests, it missed measured formation enthalpies by 0.05 eV per atom and volumes by 1.5% on average. Its competing phases and elements may have used one too. Put on one zero, their energies agreed within 0.13 meV per atom in nine of ten, but about one magnetic run in fifty ended in another state."}, "notes": ["The hull is built from a list of measured and predicted phases of these elements, in the same method. Most of those were relaxed by a learned potential and then loosely by DFT, which in a few left the potential's cell as it was.", "The states at the Fermi level are averaged over about 0.1 eV.", "A label such as In1 counts that element's sites, in the structure's order.", "Our list of phases has no other structure of this formula, so none was compared."], "caution": "Some of these results are doubtful; see the notes after them.", "structure": {"cell": {"a": 12.706, "b": 4.119, "c": 8.027, "beta": 123.53}, "sites": [["In", "2a", 0, 0, 0], ["In", "2a", 0.1116, 0, 0.7531], ["In", "2a", 0.3175, 0, 0.6595], ["In", "2a", 0.4592, 0, 0.4132], ["In", "2a", 0.7849, 0, 1.0691], ["Te", "2a", 0.6641, 0, 0.3203]], "relaxed_in": "r²SCAN", "before_relaxation": {"source": "a calculated one from the Alexandria database", "space_group": "Cm", "cell": {"a": 12.242, "b": 4.212, "c": 7.807, "beta": 119.31}, "sites": [["In", "2a", 0, 0, 0], ["In", "2a", 0.0477, 0, 0.6315], ["In", "2a", 0.323, 0, 0.655], ["In", "2a", 0.3923, 0, 0.2865], ["In", "2a", 0.7251, 0, 0.9495], ["Te", "2a", 0.6574, 0, 0.3099]]}}, "values": {"formation_energy_eV_per_atom": -0.089, "energy_above_hull_meV_per_atom": 84, "cohesive_energy_eV_per_atom": 2.47, "band_gap_eV": 0.0, "states_at_fermi_level_per_eV_per_atom": 0.41, "unenhanced_sommerfeld_coefficient_mJ_per_K2_per_mol_of_atoms": 0.98, "density_g_per_cm3": 6.65, "volume_Å3_per_atom": 29.18, "magnetic_order": "none", "formation_energy_with_spin_orbit_eV_per_atom": -0.088, "band_gap_with_spin_orbit_eV": 0.0, "states_at_fermi_level_with_spin_orbit_per_eV_per_atom": 0.42, "dimensions_of_bonding": 3, "is_polar": true, "nearest_neighbours_Å": {"In–In": 3.01, "In–Te": 3.05}, "neighbours": {"In1": "4 In (1 at 3.01, 1 at 3.07 and 2 at 3.18 Å) and 2 Te at 3.05 Å", "In2": "6 In (1 at 3.01, 2 at 3.06 and 3 at 3.10 Å) [octahedron, angles 81 to 107°]", "In3": "4 In (1 at 3.10, 2 at 3.18 and 1 at 3.33 Å) and 2 Te at 3.10 Å", "In4": "1 Te at 3.08 Å and 5 In (2 at 3.10, 2 at 3.17 and 1 at 3.33 Å)", "In5": "5 In (2 at 3.06, 1 at 3.07 and 2 at 3.17 Å) and 1 Te at 3.14 Å", "Te": "6 In at 3.05 to 3.14 Å [TeIn₆ octahedron, angles 79 to 106°]"}, "lowest_mixture_of_other_formulas": [{"formula": "In", "space_group": "Cmce", "share_of_atoms": 0.667, "formation_energy_eV_per_atom": -0.019, "lies_below_the_elements_reference": true, "structure_is_by_analogy": true}, {"formula": "InTe", "space_group": "P6_3/mmc", "share_of_atoms": 0.333, "formation_energy_eV_per_atom": -0.48, "structure_is_by_analogy": true}], "energy_above_that_mixture_meV_per_atom": 84}, "notes_on_the_results": {"notes": ["DFT reaches this structure both by itself and after a learned potential has taken the relaxation's first steps. No distortion of lower symmetry was looked for, except any that an order of spins or orbitals brings, so the crystal may be unstable against one.", "The values with spin–orbit coupling rest on a further run, with no atom moved. All the others leave it out. The coupling's change in the states at the Fermi level is only rough, above all near a band's edge, since its tetrahedra aren't corrected for the bands' curvature.", "The crystal's relaxation moved far from the starting structure.", "The formation energy is relative to tetragonal In and trigonal Te.", "No moments survive from a start with parallel spins."]}, "run_times": {"relaxation_and_ground_state": ["The learned potential PET-MAD, first guess at the structure, which DFT may not use (6 atoms): 11 s on 4 vCPUs (AMD EPYC).", "r²SCAN single point, 5 runs (6 atoms): from 12 s (200 k-points, light settings) to 25 s (540 k-points) on 4 vCPUs (AMD EPYC), summing to 87 s.", "r²SCAN relaxation, 3 runs (6 atoms): from 22 s (225 k-points, 8 steps) to 31 s (225 k-points, 13 steps) on 16 vCPUs (AMD EPYC), summing to 78 s.", "r²SCAN relaxation (6 atoms, 108 k-points, 5 steps): 22 s on 4 vCPUs (AMD EPYC).", "r²SCAN single point with band energies (6 atoms, 240 k-points, bands at 347 k-points): 24 s on 16 vCPUs (AMD EPYC).", "r²SCAN single point with density of states (6 atoms, 135 k-points, 1,080-point k-mesh for the density of states): 15 s on 16 vCPUs (AMD EPYC).", "r²SCAN+SOC single point with density of states (6 atoms, 135 k-points, 1,080-point k-mesh for the density of states): 56 s on 16 vCPUs (AMD EPYC).", "Together these used 54 vCPU-minutes."]}}